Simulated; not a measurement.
{"formula": "LaMoN3", "space_group": "P4mm", "property": "optical response and colour of a metal", "method": {"name": "r²SCAN", "program": "dft", "known_error": "In our tests on 21 metals, its reflectance near 633 nm missed the measured one by 4 percentage points in the median, but by 19 to 28 in copper, TiN and AuAl₂, and in an earlier test by 38 in VN."}, "notes": ["The spectrum is that of independent particles, without local fields or spin–orbit coupling. The free electrons' damping isn't calculated, but taken as 0.1 eV. The transitions between bands are smeared by 0.1 eV, and their lifetimes, which would smooth peaks and dips, are left out.", "A reflectance is a flat surface's at normal incidence, and the colour is that of its mirror reflection in daylight. They and ε are means over polarisations. The film is free-standing and has that mean ε, and the sunlight is AM1.5G. The sphere is far smaller than the wavelength, and a value for a range is a mean over photon energy.", "r²SCAN misplaces the f levels of La, so the transitions from or to them are unreliable.", "The lowest plasmon is taken as the first energy at which ε₁ rises through zero with an ε₂ under 2, or under 5 if that zero is sharp. The strongest peak of energy loss can lie far higher. Over 8 eV ε₁ often grazes zero, so the plasmon can be many eV wide, and another zero could have counted. Its energy hasn't been tested against measurement."], "structure": {"cell": {"a": 3.88, "c": 4.55}, "sites": [["La", "1a", 0, 0, 0], ["Mo", "1b", 0.5, 0.5, 0.4558], ["N", "1b", 0.5, 0.5, 0.8427], ["N", "2c", 0.5, 0, 0.3453]], "relaxed_in": "r²SCAN", "starting_structure": "a calculated one from the Materials Project"}, "values": {"unscreened_plasma_energy_of_free_electrons_eV": 1.65, "least_unscreened_plasma_energy_over_polarisations_eV": 0.26, "polarisation_of_plasmon_and_onset": "across c", "lowest_plasmon_eV": 12.75, "interband_onset_eV": null, "reflectance_percent": {"450 nm": 39, "550 nm": 34, "633 nm": 31, "650 nm": 31}, "permittivity_at_633_nm": {"ε1": 11, "ε2": 3.4}, "interband_ε2": {"0.5 eV": 4.3, "0.75 eV": 4.5, "1 eV": 5.3, "1.25 eV": 5.0, "1.5 eV": 3.9, "2 eV": 3.4, "3 eV": 9.3, "5 eV": 8.9}, "colour_CIELAB": {"L*": 65, "a*": -1, "b*": -6, "C*": 6}, "sunlight_absorbed_by_an_opaque_piece_percent": 67, "daylight_through_a_10_nm_film_percent": 52, "width_of_hyperbolic_range_eV": 0.01, "absorption_of_a_small_sphere_in_water_um2_per_um3": {"400 to 700 nm": 6.1, "700 to 1350 nm": 3.2}, "mean_interband_ε2_from_800_to_2500_nm": 4.7}, "ground_state": {"method": "r²SCAN", "program": "dft", "energy_above_hull_meV_per_atom": 20, "magnetic_order": "none"}, "notes_on_the_results": {"notes": ["The free electrons' plasma energy is 1.65 eV (2.0 across c and 0.3 along c). The plasmon is given for light polarised across c, where the crystal conducts best. That polarisation's ε₁ first rises through zero at 0.47 eV, but with an ε₂ of 10 that is too damped to count as a plasmon. The lowest zero that is sharp, or has little loss, is the plasmon at 12.75 eV.", "Up to 8 eV, the mean ε₂ of the transitions between bands has 5 peaks, of which the lowest in energy and the most prominent are 5.3 at 1.1 eV, 11 at 2.8 eV, 14 at 3.8 eV and 11 at 5.2 eV. For light polarised across c, the ε₂ of the transitions between bands is already over 1 at 0.3 eV, the lowest energy that is looked at, so no onset is given. A clear window, in which it stays under 1 just above the plasmon, is looked for only where the plasmon lies under 5 eV.", "The absorption of a small sphere of it in water has no strong, clear peak between 0.5 and 5 eV, but rises to 36 μm² per μm³ by 5 eV. The sphere's plasmon needs ε₁ near −3.5 and a small ε₂.", "From 7.37 eV to 7.65 eV, ε₁ is negative for one polarisation and positive for another, and that is the widest of several such stretches. But to count as hyperbolic it has to be larger in size than ε₂ in both, and no such range is 0.05 eV wide. Within that stretch it comes nearest at 7.52 eV, where ε is 1.9 + 6.0i across c and −2.0 + 9.5i along c.", "The remaining notes are on the crystal's structure and ground state.", "The crystal lies 20 meV per atom above another structure of this formula, one from the Materials Project in space group C2/c."]}, "run_times": {"this_property": ["r²SCAN single point with independent-particle optics (5 atoms, 864 k-points, 60 bands, k·p interpolation between the k-points): 48 s on 4 vCPUs (AMD EPYC)."]}}